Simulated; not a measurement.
{"material": "amorphous In₁₄Sb₁₀Te₇₆", "nominal_atomic_percent": {"In": 14.0, "Sb": 10.0, "Te": 76.0}, "how_its_cells_were_made": "A learned potential (a NEP) cooled 6 melts of about 100 atoms (starting temperature 1200 K) at 0.7 K/ps, under 0.3 GPa, and another, PET-MAD, annealed them. VASP, in r²SCAN+rVV10 without spin, then relaxed each glass's atoms and volume at 0 K. The melts were cooled under a load, which was chosen to bring six trial glasses near their measured densities. So fast a quench leaves more disorder than a real glass has, and the composition may really crystallise or unmix.", "cells": 6, "density": {"method": "The volume that VASP's r²SCAN+rVV10 gave after the learned potential's quench.", "known_error": "It was about 4% under the measured density in 32 chalcogenide glasses and films.", "g_per_cm3": 5.8}, "thermal_conductivity": {"method": "Calculated by the harmonic theory of Allen and Feldman, in r²SCAN+rVV10 without spin, by our plane-wave PAW DFT code. That relaxed each cell's atoms again at its volume, to 0.003 eV/Å, and found its force constants by perturbation theory, at 300 eV and Γ. They were interpolated to 4×4×4 wavevectors, with the long-ranged forces of the Born charges. Those forces are left out in cells 1, 2, 4 and 6, and the levels there are smeared by 0.05 eV. A mode's diffusivity sums its couplings to the others by the heat flux, and we gave that sum's delta function a Gaussian's standard deviation of 0.26 to 0.27 meV, which is four spacings of the lower half of the modes. The modes have Bose–Einstein statistics, and the structure is frozen at every temperature. Anharmonicity, the long free paths of sound waves, any electrons' heat and a film's interfaces are left out.", "known_error": "It usually reads low, and it failed its check on changes. For about 35 chalcogenide glasses and films at room temperature, it gave a median of about 0.75 of the measured value, and 0.6 to 1.15 for eight in ten. Most bulk selenides read about 0.7, as did Ge₂Sb₂Te₅, the best-measured film, while one laboratory's films and two Te-rich glasses mostly read high. It followed the changes among bulk Ge–Ga–Se glasses, but among like tellurides it did worse than assuming none. Other temperatures are unchecked, and many such glasses soften or crystallise below 600 K.", "numerical_tests": "In tests on about ten chalcogenide cells, another k-point moved the value at 300 K by up to 4%, and the recommended 500 eV by about 1% at most. Leaving out the Born charges' forces lowered it by 2 to 6%. VASP's force constants, with our own sum, gave 7% more in one cell. Twice the atoms moved GeSe₂'s by −1 ± 3%.", "cautions": ["Some of these results are doubtful; see the notes after them."], "at_300_k_w_per_m_k": 0.139, "its_standard_error_over_the_cells": 0.002, "by_cell_at_300_k_w_per_m_k": {"1": 0.144, "2": 0.129, "3": 0.144, "4": 0.135, "5": 0.143, "6": 0.136}, "thermal_diffusivity_at_300_k_mm2_per_s": 0.122, "by_temperature_w_per_m_k": {"100 K": 0.131, "150 K": 0.135, "200 K": 0.137, "250 K": 0.138, "300 K": 0.139, "400 K": 0.139, "500 K": 0.139, "600 K": 0.139}, "notes_on_the_results": {"cautions": ["In cells 2, 3 and 4, some interpolated modes away from Γ are imaginary, and are left out.", "Cell 4: Its response to a field was very uneven, or off by over 10% by the program's estimate, so it was run again without the field.", "Cell 6: Its response to a field was very uneven, or off by over 10% by the program's estimate, so it was run again without the field."]}}, "minimum_thermal_conductivity": {"method": "Cahill and Pohl's formula, for comparison, with the speeds of sound from Voigt's averages of VASP's r²SCAN+rVV10 elastic constants. For those a learned potential proposed how the ions follow a strain.", "known_error": "It reads high. For about 35 chalcogenides, the value at 300 K was a median 1.3 times the measured one, and 1.1 to 2.1 for eight in ten. Such cells' Young's moduli average about 14% under the measured ones, so the speeds are probably a little low.", "longitudinal_and_transverse_speeds_km_per_s": [2.23, 1.19], "at_300_k_w_per_m_k": 0.23, "at_high_temperature_w_per_m_k": 0.24}, "thermodynamics": {"method": "Our harmonic sums over the same r²SCAN+rVV10 modes of our DFT code, at constant volume.", "known_error": "They weren't checked against measurements. They leave out anharmonicity, expansion, the glass transition and the configurational entropy.", "heat_capacity_j_per_g_k": {"100 K": 0.169, "150 K": 0.184, "200 K": 0.19, "250 K": 0.193, "300 K": 0.195, "400 K": 0.197, "500 K": 0.198, "600 K": 0.198}, "vibrational_entropy_at_300_k_j_per_k_and_mole_of_atoms": 50.6, "zero_point_energy_mev_per_atom": 16.9}, "vibrations": {"method": "Our sums over the same harmonic r²SCAN+rVV10 modes and Allen–Feldman diffusivities of our DFT code, with the cells pooled. A participation ratio is 1 where all atoms share a mode's energy equally.", "known_error": "They weren't checked against measurements. In four cells of various glasses, VASP's wavenumbers agreed within about 5 cm⁻¹ (root mean square). So small a cell describes the lowest band poorly, and overstates a localised mode's participation ratio.", "columns": ["per cent of the modes", "their mean diffusivity in mm²/s", "per cent of the conductivity at 300 K", "their mean participation ratio at Γ", "per cent of the infrared intensity at Γ, by the Born charges of cells 3 and 5"], "by_wavenumber_per_cm": {"0 to 20": [3.7, 0.479, 14.7, 0.41, 1.7], "20 to 40": [13.9, 0.251, 29.0, 0.52, 8.5], "40 to 60": [17.6, 0.173, 25.3, 0.51, 10.8], "60 to 80": [14.5, 0.117, 14.0, 0.41, 10.7], "80 to 100": [9.0, 0.068, 5.0, 0.25, 12.3], "100 to 120": [9.3, 0.051, 3.9, 0.22, 15.7], "120 to 140": [8.8, 0.041, 2.9, 0.21, 14.3], "140 to 160": [12.1, 0.038, 3.7, 0.24, 14.5], "160 to 180": [9.3, 0.022, 1.6, 0.15, 8.9], "180 to 200": [1.9, 0.003, 0.1, 0.05, 2.6], "200 to 220": [0.1, 0.0, 0.0, 0.02, 0.0]}}, "run_times": ["r²SCAN+rVV10 relaxation, perturbation theory and Allen–Feldman sums in our DFT code, 4 runs (100 atoms): 3,108 to 3,975 s each on 16 vCPUs (AMD EPYC).", "r²SCAN+rVV10 relaxation, perturbation theory with a field and Allen–Feldman sums in our DFT code, 4 runs (100 atoms): 3,275 to 3,585 s each on 16 vCPUs (AMD EPYC)."]}